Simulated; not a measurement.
{"formula": "CdPoI6", "space_group": "C2/m", "property": "Bader charges", "method": {"name": "r²SCAN+rVV10, with Bader's analysis of the density", "program": "our DFT code", "known_error": "In our tests on over 100 crystals, our DFT code's and VASP's mean charges of an element differed by 0.01 e in the median, and by about 0.3 e at most, in perchlorates, where our DFT code's match a calculation with all the electrons."}, "notes": ["A Bader charge is not an oxidation state: in a salt it's usually smaller, and in an alloy it also counts how the atoms share the space.", "Our own script averages the atoms' charges, and gives any maximum of the density on a bond between two like atoms of a non-metal or metalloid to those atoms.", "The values leave out spin–orbit coupling.", "The remaining notes are on the crystal's structure and ground state.", "Nearly all the compounds of Po from which the hull is built are copies of like elements' compounds, so a missing competing phase is likelier than usual.", "Without spin–orbit coupling, the gap in r²SCAN+rVV10 of a compound of Pb, Bi or Po can be far wider than the real one, as it is in PbTe and Bi₂Te₃.", "With spin–orbit coupling a gap in r²SCAN+rVV10 is usually too narrow, so it needn't be nearer the real one than the gap without."], "values": {"mean_charges_e": {"Cd": 0.88, "Po": 1.17, "I": -0.34}, "mean_basin_volumes_Å3": {"Cd": 18.6, "Po": 23.9, "I": 48.0}}, "structure": {"cell": {"a": 7.257, "b": 12.571, "c": 7.29, "beta": 90.43}, "sites": [["Cd", "2a", 0, 0, 0], ["Po", "2c", 0, 0, 0.5], ["I", "4i", 0.3304, 0, 0.7525], ["I", "8j", 0.1648, 0.1651, 0.2509]], "relaxed_in": "r²SCAN+rVV10", "starting_structure": "a guess, made by putting other elements into another crystal's structure, with its cell estimated from like compounds, by learned potentials and a fit to DFT's volumes"}, "ground_state": {"method": "r²SCAN+rVV10", "program": "our DFT code", "energy_above_hull_meV_per_atom": 34, "magnetic_order": "none"}, "notes_on_the_results": {"notes": ["The remaining notes are on the crystal's structure and ground state.", "The crystal's structure is within 0.1 Å of space group P-31m."]}, "run_times": {"this_property": ["Our DFT code, r²SCAN+rVV10 single point with Bader charges (8 atoms, 5×5×5 k-mesh): 44 s on 4 vCPUs (Intel Xeon)."]}}